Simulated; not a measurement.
{"formula": "ScTi3Ga4", "space_group": "Pmma", "property": "magnetic ground state among collinear orders", "method": {"name": "r²SCAN", "program": "dft", "known_error": "On metals with no moment on V to Ni or in an f shell in our tests, it told rightly whether a magnet has a net moment or is an antiferromagnet in 4 of 7, gave moments to 7 of 18 that have no magnetic order, and made weak magnets' moments several times too large. Its competing phases and elements may have used any of our builds. Put on one zero, their energies agreed within 0.13 meV per atom in nine of ten, but about one magnetic run in fifty ended in another state."}, "notes": ["The moments are spins alone, and a site's is that within a sphere whose radius is about 0.4 of its atom's shortest bond.", "A label such as Ti1 counts that element's sites, in the structure's order.", "The polarisation is averaged over about 0.1 eV.", "r²SCAN can give a metal moments that are too large, or that the real one lacks, and can choose the wrong order."], "caution": "Some of these results are doubtful; see the notes after them.", "values": {"magnetic_order": "ferromagnetic", "kind_of_order_is_decided_in_this_method": false, "net_moment_μB_per_formula_unit": 2.26, "magnetisation_T": 0.2, "site_moments_μB": {"Sc": 0.34, "Ti1": 0.86, "Ti2": 0.89, "Ti3": -0.25}, "spin_polarisation_at_fermi_level_percent": 23, "list_of_orders": [{"order": "parallel spins", "energy_meV_per_magnetic_atom": 0}, {"order": "spins opposed in none of the Ti1–Ti3 pairs at 2.83 Å, half of the Sc–Ti1 pairs at 2.89 Å, half of the Ti2–Ti3 pairs at 2.89 Å and none of the Sc–Ti2 pairs at 3.93 Å (0.2 μB on Sc)", "energy_meV_per_magnetic_atom": 2.6}, {"order": "spins opposed in half of the Ti1–Ti3 pairs at 2.83 Å, half of the Sc–Ti1 pairs at 2.89 Å, half of the Ti2–Ti3 pairs at 2.89 Å and none of the Sc–Ti2 pairs at 3.93 Å", "energy_meV_per_magnetic_atom": 14.9}]}, "structure": {"cell": {"a": 9.262, "b": 5.777, "c": 4.875}, "sites": [["Sc", "2a", 0, 0, 0], ["Ti", "2b", 0, 0.5, 0], ["Ti", "2e", 0.25, 0, 0.3494], ["Ti", "2f", 0.25, 0.5, 0.3325], ["Ga", "4h", 0, 0.2597, 0.5], ["Ga", "4k", 0.25, 0.259, 0.8387]], "relaxed_in": "r²SCAN", "starting_structure": "a calculated one from the Alexandria database"}, "ground_state": {"method": "r²SCAN", "program": "dft", "energy_above_hull_meV_per_atom": 65}, "notes_on_the_results": {"notes": ["By their coarse meshes of k-points, the list's energies can be several meV off.", "The magnetic order is undecided, since the lowest states are too close to rank with confidence. One of them has opposed spins and no net moment, and the values are for another. The opposed moments on Ti are too small to count in the order's name, and over 0.5 μB they would make it ferrimagnetic.", "This is the lowest state found from 25 collinear starts. The list's distances and energies, per magnetic atom, are from rougher runs with fewer k-points, on the structure relaxed from parallel spins. With the two compared states relaxed and with the full k-points, the best other state lies 0.1 meV per magnetic atom higher. The list leaves out further states, from +15.5 up. The atoms that count as magnetic here are 2/3 of the Ti."]}}